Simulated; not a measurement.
{"formula": "RbLiIrCl6", "space_group": "P312", "property": "effective masses", "method": {"name": "r²SCAN+rVV10 without spin–orbit coupling or phonons, as the bare bands' conductivity masses, averaged over each edge's carriers at 300 K", "program": "The DFT code and BoltzTraP2 26.3.1"}, "notes": ["A carrier's mass is the harmonic mean over directions.", "The distance to the next band is the least at one k-point, among the states within 0.1 eV of the edge.", "The masses are averaged over magnetic domains.", "A density-of-states mass is that of one band with both spins which would hold as many carriers.", "Spin–orbit coupling on its heavy atoms can change the masses markedly.", "The moments are held in their order, which a real crystal may have lost at 300 K. Another order, even of nearly the same energy, can halve or double a heavy mass.", "The remaining notes are on the crystal's structure and ground state.", "Without a U, the gap in r²SCAN+rVV10 of a compound with moments on an open d shell can be several times too narrow.", "The magnetic orders were compared without spin–orbit coupling, which is strong on Ir, and can change which is lowest.", "r²SCAN+rVV10 can choose the wrong magnetic order, or give one to a crystal that really has none."], "caution": "Some of these results are doubtful; see the notes after them.", "structure": {"cell": {"a": 6.262, "c": 7.297}, "sites": [["Rb", "1a", 0, 0, 0], ["Li", "1d", "1/3", "2/3", 0.5], ["Ir", "1f", "2/3", "1/3", 0.5], ["Cl", "6l", 0.3732, 0.022, 0.685]], "relaxed_in": "r²SCAN+rVV10", "starting_structure": "a calculated one from the Alexandria database"}, "values": {"electron_mass_mₑ": 13, "electron_masses_by_direction_mₑ": {"in the ab plane": 12, "along c": 16}, "electron_density_of_states_mass_mₑ": 7.4, "effective_density_of_conduction_states_at_300_K_per_cm3": 5.1e+20, "conduction_bottom_at": "M", "distance_to_the_next_conduction_band_of_its_spin_eV": 2.35, "distance_to_the_conduction_bottom_of_the_other_spin_eV": 2.32, "hole_mass_mₑ": 5.0, "hole_masses_by_direction_mₑ": {"in the ab plane": 4.6, "along c": 5.8}, "hole_density_of_states_mass_mₑ": 3.3, "effective_density_of_valence_states_at_300_K_per_cm3": 1.5e+20, "valence_top_at": "M", "distance_to_the_next_valence_band_of_its_spin_eV": 0.08, "distance_to_the_valence_top_of_the_other_spin_eV": 0.18}, "ground_state": {"method": "r²SCAN+rVV10", "program": "dft", "energy_above_hull_meV_per_atom": 63, "magnetic_order": "ferromagnetic", "kind_of_order_is_decided_in_this_method": false}, "notes_on_the_results": {"notes": ["The gap of these bands, 0.15 eV, is well under HSE06's, 1.27, so their edges may be other states than the real ones, or have other shapes.", "The remaining notes are on the crystal's structure and ground state.", "The magnetic order is undecided, since the lowest states are too close to rank with confidence.", "A distortion to a lower symmetry strains the crystal by up to 1.1% and shifts atoms by up to 0.06 Å, which is averaged out in the structure that is given."], "on_the_method": {"known_error": "We have no test on magnets or on bands as narrow as its electrons' and holes', whose masses depend strongly on the functional, and whose real carriers often hop as small polarons."}}, "run_times": {"this_property": ["r²SCAN+rVV10 single point with band energies, 5 runs (9 atoms, 180 k-points, spin-polarised): from 16 s (bands at 72 k-points) to 48 s (bands at 320 k-points) on 16 vCPUs, summing to 2.6 min.", "BoltzTraP2, band interpolation and Boltzmann transport (9 atoms, 5 bands, 397 irreducible k-points): 5 s on 4 vCPUs (AMD EPYC).", "Together these used 42 vCPU-minutes."]}}